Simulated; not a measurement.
{"formula": "Ag2HgGeS4", "space_group": "I-42m", "property": "effective masses", "method": {"name": "r²SCAN without spin–orbit coupling or phonons, as the bare bands' conductivity masses, averaged over each edge's carriers at 300 K", "program": "The DFT code and BoltzTraP2 26.3.1"}, "notes": ["A carrier's mass is the harmonic mean over directions.", "The distance to the next band is the least at one k-point, among the states within 0.1 eV of the edge.", "Spin–orbit coupling on its heavy atoms can change the masses markedly.", "Spin–orbit coupling splits a degenerate valence top, and can make the holes' density-of-states mass lighter.", "The remaining notes are on the crystal's structure and ground state.", "r²SCAN puts Cu's and Ag's filled d levels too high, so such a compound's gap is typically 0.6 to 1.1 eV too narrow, and can close."], "caution": "Some of these results are doubtful; see the notes after them.", "structure": {"cell": {"a": 5.627, "c": 11.701}, "sites": [["Ag", "4d", 0, 0.5, 0.25], ["Hg", "2a", 0, 0, 0], ["Ge", "2b", 0, 0, 0.5], ["S", "8i", 0.2232, 0.2232, 0.3837]], "relaxed_in": "r²SCAN", "starting_structure": "a calculated one from the Alexandria database"}, "values": {"electron_mass_mₑ": 0.13, "electron_masses_by_direction_mₑ": {"in the ab plane": 0.12, "along c": 0.17}, "electron_density_of_states_mass_mₑ": 0.12, "effective_density_of_conduction_states_at_300_K_per_cm3": 1.1e+18, "conduction_bottom_at": "Γ", "distance_to_the_next_conduction_band_eV": 2.43, "hole_mass_mₑ": 0.95, "hole_masses_by_direction_mₑ": {"in the ab plane": 0.92, "along c": 0.99}, "hole_density_of_states_mass_mₑ": 1.9, "effective_density_of_valence_states_at_300_K_per_cm3": 6.8e+19, "valence_top_at": "Γ", "distance_to_the_next_valence_band_eV": 0.0}, "ground_state": {"method": "r²SCAN", "program": "dft", "energy_above_hull_meV_per_atom": 11, "magnetic_order": "none"}, "notes_on_the_results": {"notes": ["Two bands meet at the valence top.", "The gap of these bands, 0.55 eV, is well under HSE06's with spin–orbit coupling, 1.21, so a light band's mass is probably too light.", "The remaining notes are on the crystal's structure and ground state.", "The crystal lies 11 meV per atom above another structure of this formula, one from the Materials Project in space group Pc."], "on_the_method": {"known_error": "These bands' gap is far from HSE06's, which our tests don't cover, and a light band's mass can then be off by a factor of two or more."}}, "run_times": {"this_property": ["r²SCAN single point with band energies, 2 runs (8 atoms, 147 k-points): 11 s (bands at 38 k-points) and 21 s (bands at 86 k-points) on 4 vCPUs (Intel Xeon).", "r²SCAN single point with band energies, 4 runs (8 atoms, 147 k-points): from 10 s (bands at 193 k-points) to 15 s (bands at 253 k-points) on 16 vCPUs (AMD EPYC), summing to 49 s.", "BoltzTraP2, band interpolation and Boltzmann transport (8 atoms, 4 bands, 542 irreducible k-points): 14 s on 4 vCPUs (AMD EPYC).", "Together these used 16 vCPU-minutes."]}}